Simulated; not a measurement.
{"formula": "NiZn2", "space_group": "Cmcm", "property": "plasma frequency and Fermi velocity", "method": {"name": "r²SCAN", "program": "The DFT code and BoltzTraP2 26.3.1", "known_error": "In our tests on 28 metals, its plasma frequencies missed the measured ones by 13% in the median and were mostly too high, most of all in the magnets Fe and FeSn, at 1.7 and 2.6 times the measured."}, "notes": ["BoltzTraP2 interpolated the bands from 3141 irreducible k-points. The sums over the Fermi surface are at 300 K, without spin–orbit coupling. The plasma frequency is Drude's, unscreened. All electrons are taken to have one mean free path λ, which isn't calculated. Correlations that make electrons heavier are left out."], "structure": {"cell": {"a": 3.329, "b": 11.558, "c": 3.819}, "sites": [["Ni", "4c", 0, 0.0861, 0.25], ["Zn", "4c", 0, 0.424, 0.25], ["Zn", "4c", 0, 0.7519, 0.25]], "relaxed_in": "r²SCAN", "starting_structure": "a calculated one from the Alexandria database"}, "values": {"plasma_frequency_eV": 6.11, "rms_fermi_velocity_1e5_m_per_s": 7.73, "resistivity_times_mean_free_path_1e-16_ohm_m2": 10.4, "lowest_plasma_frequency_eV": 5.42, "highest_plasma_frequency_eV": 6.98, "resistivity_times_mean_free_path_along_best_axis_1e-16_ohm_m2": 7.98, "resistivity_times_mean_free_path_along_worst_axis_1e-16_ohm_m2": 13.3}, "ground_state": {"method": "r²SCAN", "program": "dft", "energy_above_hull_meV_per_atom": 31, "magnetic_order": "none"}, "notes_on_the_results": {"notes": ["The plasma frequency is 6.98 eV along a, 5.83 along c and 5.42 along b, with a root mean square of 6.11. On their own k-mesh, these sums have 0.29 states per eV and atom at the Fermi level.", "The resistivity times λ is 7.98 × 10⁻¹⁶ Ω m² along a, 11.4 along c and 13.3 along b, with a harmonic mean of 10.4."]}, "run_times": {"this_property": ["r²SCAN single point with band energies, 4 runs (6 atoms, 576 k-points): from 16 s (bands at 170 k-points) to 25 s (bands at 320 k-points) on 4 vCPUs (AMD EPYC), summing to 85 s.", "r²SCAN single point with band energies, 4 runs (6 atoms, 576 k-points): from 8 s (bands at 475 k-points) to 14 s (bands at 1,570 k-points) on 16 vCPUs (AMD EPYC), summing to 45 s.", "BoltzTraP2, band interpolation and Boltzmann transport, 4 runs (6 atoms, 4 bands): from 11 s (170 irreducible k-points) to 62 s (3,141 irreducible k-points) on 4 vCPUs (Intel Xeon), summing to 1.7 min.", "Together these used 24 vCPU-minutes."]}}